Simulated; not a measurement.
{"formula": "BeGeBr4", "space_group": "Cmcm", "property": "relaxed structure and formation energy", "method": {"name": "r²SCAN+rVV10", "program": "dft", "known_error": "On layered crystals in our tests, it missed measured formation enthalpies by 0.08 eV per atom and volumes by 1.9% on average. Its competing phases and elements may have used any of our builds. Put on one zero, their energies agreed within 0.13 meV per atom in nine of ten, but about one magnetic run in fifty ended in another state."}, "notes": ["A learned potential took the relaxation's first steps, and DFT finished it. No distortion of lower symmetry was looked for, except any that an order of spins or orbitals brings, so the crystal may be unstable against one.", "The hull is built from a list of measured and predicted phases of these elements, in the same method. Most of those were relaxed by a learned potential and then loosely by DFT, which in a few left the potential's cell as it was.", "A label such as Br1 counts that element's sites, in the structure's order.", "The formation energy is relative to hcp Be, diamond Ge and solid Br₂.", "Our list of phases has no other structure of this formula, so none was compared.", "The gap of a halide in r²SCAN+rVV10 is typically 25 to 35% too narrow, by our tests."], "structure": {"cell": {"a": 8.994, "b": 8.17, "c": 9.333}, "sites": [["Be", "4c", 0, 0.1126, 0.25], ["Ge", "4c", 0, 0.5131, 0.25], ["Br", "8f", 0, 0.2846, 0.0633], ["Br", "8g", 0.1891, 0.9545, 0.25]], "relaxed_in": "r²SCAN+rVV10", "before_relaxation": {"source": "a calculated one from the Alexandria database", "space_group": "Cmcm", "cell": {"a": 9.08, "b": 8.592, "c": 10.269}, "sites": [["Be", "4c", 0, 0.1271, 0.25], ["Ge", "4c", 0, 0.511, 0.25], ["Br", "8f", 0, 0.292, 0.08], ["Br", "8g", 0.1869, 0.9725, 0.25]]}}, "values": {"formation_energy_eV_per_atom": -0.791, "energy_above_hull_meV_per_atom": 60, "cohesive_energy_eV_per_atom": 3.1, "band_gap_eV": 3.42, "gap_is_direct": false, "least_direct_gap_eV": 3.44, "density_g_per_cm3": 3.89, "volume_Å3_per_atom": 28.58, "magnetic_order": "none", "dimensions_of_bonding": 2, "is_polar": false, "nearest_neighbours_Å": {"Be–Br": 2.14, "Ge–Br": 2.55}, "neighbours": {"Be": "4 Br (2 at 2.14 and 2 at 2.24 Å) [BeBr₄ tetrahedron, angles 102 to 112°]", "Ge": "4 Br (2 at 2.55 and 2 at 2.84 Å) [GeBr₄, all to one side, with angles of 83, 86 and 161°; 2 more Br at 3.36 Å]", "Br1": "1 Be at 2.24 Å and 1 Ge at 2.55 Å", "Br2": "1 Be at 2.14 Å and 1 Ge at 2.84 Å"}, "shortest_distances_of_other_pairs_Å": {"Be–Ge": 3.27}, "lowest_mixture_of_other_formulas": [{"formula": "BeBr2", "space_group": "Ibam", "share_of_atoms": 0.5, "formation_energy_eV_per_atom": -1.137, "structure_is_from": "the Materials Project"}, {"formula": "GeBr2", "space_group": "P2_1/c", "share_of_atoms": 0.5, "formation_energy_eV_per_atom": -0.563, "structure_is_from": "the Materials Project"}], "energy_above_that_mixture_meV_per_atom": 60}, "notes_on_the_results": {"notes": ["Through its 4 Br, Be shares an edge with 1 Ge, and corners with 2 Ge. Through its 4 Br, Ge shares an edge with 1 Be, and corners with 2 Be.", "The strongest bonds, judged by their lengths, form layers, and the shortest contact between those is Ge–Br at 3.36 Å.", "No moments survive from a start with parallel spins.", "The band gap is indirect, from a point near k = (0.57, 0, 0.39) to a point near k = (0.57, 0.01, 0). At their nearest, the two edges' k-points lie 0.26 Å⁻¹ apart. The least direct gap lies at a point near k = (0.57, 0.01, 0). Here k is in the reciprocal axes of the conventional cell."]}, "run_times": {"relaxation_and_ground_state": ["The learned potential PET-MAD, first guess at the structure, which DFT may not use (12 atoms): 15 s on 4 vCPUs (Intel Xeon).", "r²SCAN+rVV10 single point (12 atoms, 32 k-points, spin-polarised): 12 s on 4 vCPUs (Intel Xeon).", "r²SCAN+rVV10 relaxation, 2 runs (12 atoms): 12 s (108 k-points, 2 steps) and 14 s (32 k-points, 8 steps) on 16 vCPUs (Intel Xeon).", "r²SCAN+rVV10 single point with band energies, 2 runs (12 atoms, 32 k-points): 8 s (bands at 35 k-points) and 12 s (bands at 60 k-points) on 16 vCPUs (Intel Xeon).", "r²SCAN+rVV10 single point with band energies, 3 runs (12 atoms, 32 k-points): from 10 s (bands at 10 k-points) to 16 s (bands at 30 k-points) on 4 vCPUs (Intel Xeon), summing to 41 s.", "Together these used 17 vCPU-minutes."]}}